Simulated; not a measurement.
{"material": "amorphous SiO₂/largely crystalline HfO₂ with an oxide layer of 50% Dy and 50% Li", "family": "dipole layers between amorphous silica and largely crystalline hafnia", "design": {"dopant": "Li", "codopant": "Dy", "share": 50}, "added_cations_1e14_per_cm2": {"Dy": 3.63, "Li": 3.63}, "method": "Learned potentials made this structure. NEP89 quenched the two films, and PET-MAD relaxed them, and then, with every mass set to 25 u, melted the middle of the stack at 5000 K, held it at 3200 K for 4.5 ps, cooled it to 1400 K in 9 ps and then to 100 K, and relaxed it. r²SCAN in our DFT code at 500 eV (PAW, Γ point, dipole correction) then relaxed it for up to 12 steps, towards 0.12 eV/Å. Atoms tagged 0 stayed where the potentials put them, and those tagged 2 moved as one body. The undoped stacks' and crystalline oxides' values were calculated beforehand in our DFT code, with the same PAW files. A threshold shift is the vacuum step of a blank, which is the same stack with a layer of HfO₂, less this stack's. The learned potential is poor for open 4f shells, so it melted Y in place of Dy, and only the DFT relaxation tells the two apart. There Dy is trivalent, with its 4f electrons held in the core, so their levels are left out of the gap.", "check_against_measurements": "This method missed its check: for six elements, differences between mean shifts were 0.32 V off, where 0.25 was allowed and predicting no change gives 0.44. That supports a large change's direction, and not its size. The other quantities are unchecked. Measured with Dy alone, in other stacks: about −0.25 V from a 1 nm cap, of which an unknown share reached the interface (Van Elshocht et al., Journal of Vacuum Science and Technology B 27, 209, 2009). No measured shift was compared for Li.", "limits": "There is no silicon channel, gate metal or fixed charge, and the layer was put at the interface by hand. The potentials have no explicit long-range electrostatics. PET-MAD's energies favour large dipoles more than r²SCAN's do, so it probably exaggerates differences between layers. The slab's free faces can set its gap. The melt's height is fixed by an assumed volume for each oxide, which the added thickness mostly repeats.", "note": "This is one small glass. Its step scatters from glass to glass by 0.6 to 1.2 V, depending on the layer, so only the mean of many is a prediction. A state's shares are as our DFT code divides it among the atoms, and another division would give other shares.", "caution": "Some of these results are doubtful; see the notes after them.", "zero_of_the_shifts": "The blank only adds HfO₂ to HfO₂, which should shift nothing, yet its vacuum step lies 0.26 ± 0.05 V from that of the stack with no layer, for an unknown cause. So the zero of these shifts is unsure by about that much, and those from the blank were mostly more negative than the measured ones.", "threshold_shift_of_all_cells_V": {"mean": -0.614, "standard_error": 0.071, "cells": 128, "mean_from_the_stack_with_no_layer": -0.349}, "r2SCAN": {"vacuum_step_hafnia_less_silica_eV": -2.991, "slab_gap_eV": 2.467, "highest_filled_state_shares": {"O": 0.93, "Si": 0.05, "Hf": 0.0, "Li": 0.02, "Dy": 0.0}, "lowest_empty_state_shares": {"O": 0.39, "Si": 0.0, "Hf": 0.6, "Li": 0.0, "Dy": 0.0}, "threshold_shift_V": 1.696, "largest_force_left_eV_per_angstrom": 0.116, "dopants": {"Dy": {"effective_coordination_number": 5.01, "oxygen_bond_angstrom": 2.257, "share_of_its_oxygens_on_Si": 0.31, "share_of_its_oxygens_on_Hf": 0.75}, "Li": {"effective_coordination_number": 3.27, "oxygen_bond_angstrom": 1.934, "share_of_its_oxygens_on_Si": 0.67, "share_of_its_oxygens_on_Hf": 0.47}}, "Si_O_Si_bridges": 42, "oxygens_on_one_Si": 12, "O_O_bonds": 0}, "structure_from_the_learned_potentials": {"cell_angstrom": [10.5, 10.5, 28.0], "elements": "O O Si O O O O Si O O O Si O O O Si O Si Si O O O O O O O Si O Si Si O O O Si O O Si O Si O Si O O O O Si O O Si O Si O O O O Si O O Si O O Si Si O O Si Si O Si Si O O O O Hf O O O O O O O O O Hf Hf O Hf Hf O O Hf O Hf O O O Hf O Hf Hf O O O O O O Hf Hf O O O Hf Hf O O Hf O Hf O O Hf O O O Hf O O O O Hf Hf O Hf O O O Hf O O O O Hf Hf O O O O Li O Li Li O O Dy O Dy Li Dy Dy", "tags": "1000100110000110010010110010011010101111100110011111001110000100111100112212111222122212111221121121212122212211121212112222122111122211211121211111111111111111", "positions_angstrom": [[6.352, 9.04, 9.862], [10.329, 9.98, 5.372], [3.38, 1.358, 6.075], [6.757, 5.049, 8.269], [0.912, 9.473, 9.805], [6.169, 8.656, 5.571], [4.841, 9.188, 7.754], [3.804, 1.046, 11.851], [7.234, 5.19, 12.253], [3.032, 5.545, 5.146], [8.821, 7.913, 5.448], [7.364, 7.682, 6.115], [7.902, 3.769, 6.3], [8.342, 7.374, 10.204], [5.096, 0.184, 12.031], [0.332, 0.782, 6.19], [10.494, 8.426, 7.48], [4.32, 2.025, 9.046], [10.331, 9.633, 8.569], [9.469, 2.91, 8.296], [8.886, 4.391, 10.409], [4.723, 3.605, 8.896], [5.322, 5.62, 10.505], [5.478, 0.88, 9.125], [10.488, 4.592, 6.592], [1.016, 7.548, 5.181], [10.12, 3.674, 9.627], [3.54, 8.05, 5.809], [9.413, 3.357, 6.735], [5.687, 5.76, 12.077], [10.351, 5.125, 12.445], [0.295, 0.471, 7.794], [0.379, 2.982, 10.92], [10.304, 8.426, 5.85], [4.765, 4.768, 13.093], [1.853, 0.997, 5.754], [10.092, 6.149, 13.695], [3.389, 7.507, 14.881], [3.49, 3.736, 13.384], [8.221, 2.823, 12.637], [0.727, 3.704, 12.36], [9.912, 2.078, 5.868], [6.963, 6.157, 5.811], [6.621, 3.359, 10.482], [0.754, 4.693, 9.054], [3.625, 4.202, 5.913], [1.872, 6.428, 7.312], [1.703, 1.94, 17.041], [7.764, 8.409, 9.22], [3.62, 9.508, 9.869], [5.9, 4.462, 9.513], [0.4, 2.786, 13.667], [3.558, 1.579, 7.682], [3.666, 2.724, 5.223], [3.678, 2.162, 13.062], [5.075, 9.802, 9.214], [3.541, 1.91, 10.458], [4.324, 0.111, 5.608], [2.386, 6.914, 5.828], [5.187, 4.408, 6.28], [7.48, 7.823, 7.714], [2.253, 9.408, 10.726], [4.714, 9.126, 6.152], [2.556, 3.998, 7.136], [2.4, 0.108, 11.89], [9.329, 8.91, 13.667], [7.781, 3.822, 11.498], [2.257, 4.241, 12.457], [6.7, 4.818, 6.657], [1.29, 4.928, 7.548], [9.171, 7.376, 13.095], [8.796, 9.704, 9.038], [6.4, 5.778, 22.789], [1.15, 8.532, 21.028], [2.913, 3.579, 16.929], [1.142, 5.805, 20.837], [4.794, 4.708, 16.962], [6.355, 7.05, 19.064], [6.864, 2.023, 15.675], [4.654, 8.534, 21.017], [4.652, 0.559, 20.832], [6.4, 0.528, 22.784], [0.604, 7.257, 17.383], [2.898, 5.78, 22.783], [9.903, 9.652, 21.326], [8.148, 1.815, 22.422], [2.956, 4.558, 19.072], [8.149, 7.064, 22.419], [9.798, 8.718, 17.228], [4.342, 2.271, 17.649], [4.954, 7.298, 17.036], [4.65, 1.817, 22.415], [4.649, 3.283, 21.026], [4.767, 0.663, 18.731], [6.311, 4.517, 19.14], [9.9, 8.217, 22.854], [8.293, 7.385, 17.593], [8.274, 0.794, 18.837], [6.398, 8.22, 22.841], [4.65, 5.995, 18.639], [4.65, 7.069, 22.41], [9.261, 8.865, 15.318], [6.398, 2.969, 22.85], [6.621, 1.87, 18.663], [1.146, 3.28, 21.026], [9.897, 5.775, 22.789], [8.156, 8.529, 21.028], [7.619, 0.079, 15.216], [9.895, 4.399, 21.319], [9.896, 2.967, 22.846], [9.36, 1.145, 15.284], [9.884, 5.016, 19.166], [7.983, 5.697, 18.682], [2.896, 4.4, 21.319], [9.888, 9.807, 19.124], [2.903, 8.219, 22.84], [2.088, 8.414, 13.594], [9.903, 0.527, 22.798], [1.054, 0.72, 18.545], [2.935, 7.145, 18.639], [2.897, 2.968, 22.846], [2.903, 9.652, 21.315], [8.155, 0.553, 20.841], [4.651, 5.804, 20.833], [8.026, 10.104, 17.22], [1.148, 1.816, 22.418], [2.904, 0.528, 22.783], [4.814, 9.881, 17.274], [8.052, 9.855, 13.346], [6.448, 9.884, 19.249], [6.245, 3.252, 17.254], [6.4, 4.401, 21.32], [8.146, 3.276, 21.026], [1.147, 7.066, 22.418], [0.925, 9.957, 17.013], [9.865, 1.927, 18.611], [8.147, 5.804, 20.837], [1.325, 5.895, 18.711], [5.636, 7.21, 12.722], [2.871, 10.364, 19.088], [1.145, 0.557, 20.837], [9.459, 5.295, 14.892], [6.406, 9.652, 21.315], [6.442, 8.555, 17.616], [0.291, 9.554, 13.416], [1.221, 4.672, 17.12], [2.262, 8.082, 11.657], [3.134, 3.749, 14.973], [0.526, 5.929, 15.934], [8.001, 4.278, 17.154], [8.948, 6.246, 11.289], [6.379, 9.404, 11.933], [0.916, 6.879, 14.265], [6.524, 8.803, 15.52], [5.389, 6.994, 14.854], [2.514, 9.893, 14.898], [3.012, 8.684, 16.793], [10.04, 3.641, 17.808], [8.775, 3.178, 14.645], [1.002, 0.905, 14.854]]}, "structure_after_r2SCAN": {"cell_angstrom": [10.5, 10.5, 28.0], "elements": "O O Si O O O O Si O O O Si O O O Si O Si Si O O O O O O O Si O Si Si O O O Si O O Si O Si O Si O O O O Si O O Si O Si O O O O Si O O Si O O Si Si O O Si Si O Si Si O O O O Hf O O O O O O O O O Hf Hf O Hf Hf O O Hf O Hf O O O Hf O Hf Hf O O O O O O Hf Hf O O O Hf Hf O O Hf O Hf O O Hf O O O Hf O O O O Hf Hf O Hf O O O Hf O O O O Hf Hf O O O O Li O Li Li O O Dy O Dy Li Dy Dy", "tags": "1000100110000110010010110010011010101111100110011111001110000100111100112212111222122212111221121121212122212211121212112222122111122211211121211111111111111111", "positions_angstrom": [[6.344, 9.044, 9.849], [10.329, 9.98, 5.372], [3.38, 1.358, 6.075], [6.757, 5.049, 8.269], [0.917, 9.505, 9.807], [6.169, 8.656, 5.571], [4.841, 9.188, 7.754], [3.891, 1.006, 11.849], [7.268, 5.205, 12.239], [3.032, 5.545, 5.146], [8.821, 7.913, 5.448], [7.364, 7.682, 6.115], [7.902, 3.769, 6.3], [8.218, 7.32, 10.228], [5.128, 0.078, 12.073], [0.332, 0.782, 6.19], [10.494, 8.426, 7.48], [4.346, 2.023, 9.026], [10.331, 9.633, 8.569], [9.469, 2.91, 8.296], [8.92, 4.401, 10.386], [4.723, 3.605, 8.896], [5.328, 5.652, 10.474], [5.534, 0.905, 9.08], [10.488, 4.592, 6.592], [1.016, 7.548, 5.181], [10.137, 3.66, 9.597], [3.54, 8.05, 5.809], [9.413, 3.357, 6.735], [5.753, 5.815, 12.018], [10.498, 5.141, 12.311], [0.295, 0.471, 7.794], [0.402, 2.925, 10.854], [10.304, 8.426, 5.85], [4.807, 4.845, 13.063], [1.853, 0.997, 5.754], [10.199, 6.166, 13.544], [3.42, 7.544, 14.772], [3.571, 3.746, 13.261], [8.257, 2.837, 12.579], [0.812, 3.688, 12.246], [9.912, 2.078, 5.868], [6.963, 6.157, 5.811], [6.622, 3.389, 10.477], [0.758, 4.711, 9.059], [3.625, 4.202, 5.913], [1.872, 6.428, 7.312], [1.736, 1.998, 16.878], [7.745, 8.39, 9.221], [3.635, 9.618, 9.832], [5.896, 4.476, 9.498], [0.467, 2.816, 13.578], [3.558, 1.579, 7.682], [3.666, 2.724, 5.223], [3.856, 2.176, 13.021], [5.105, 9.836, 9.181], [3.615, 1.865, 10.462], [4.324, 0.111, 5.608], [2.386, 6.914, 5.828], [5.187, 4.408, 6.28], [7.48, 7.823, 7.714], [2.281, 9.443, 10.675], [4.714, 9.126, 6.152], [2.556, 3.998, 7.136], [2.449, 0.094, 11.909], [9.381, 8.9, 13.484], [7.805, 3.851, 11.46], [2.363, 4.165, 12.272], [6.7, 4.818, 6.657], [1.29, 4.928, 7.548], [9.278, 7.37, 12.91], [8.81, 9.66, 9.08], [6.422, 5.836, 22.58], [1.172, 8.59, 20.82], [2.931, 3.633, 16.755], [1.163, 5.862, 20.628], [4.849, 4.804, 16.714], [6.385, 7.077, 18.864], [6.894, 2.067, 15.507], [4.676, 8.592, 20.808], [4.674, 0.617, 20.623], [6.422, 0.586, 22.576], [0.656, 7.333, 17.214], [2.919, 5.838, 22.574], [9.924, 9.71, 21.117], [8.17, 1.873, 22.213], [2.989, 4.598, 18.874], [8.171, 7.122, 22.21], [9.817, 8.762, 17.02], [4.372, 2.35, 17.473], [4.923, 7.394, 16.908], [4.672, 1.875, 22.207], [4.67, 3.341, 20.818], [4.808, 0.718, 18.513], [6.329, 4.553, 18.943], [9.922, 8.275, 22.645], [8.344, 7.429, 17.445], [8.3, 0.832, 18.616], [6.42, 8.277, 22.632], [4.676, 6.043, 18.445], [4.671, 7.127, 22.202], [9.27, 8.847, 15.131], [6.419, 3.027, 22.641], [6.655, 1.91, 18.44], [1.168, 3.338, 20.817], [9.919, 5.833, 22.58], [8.178, 8.587, 20.82], [7.609, 0.073, 14.98], [9.917, 4.457, 21.11], [9.918, 3.025, 22.638], [9.358, 1.119, 15.094], [9.906, 5.048, 18.972], [8.007, 5.727, 18.469], [2.918, 4.458, 21.11], [9.903, 9.85, 18.929], [2.925, 8.276, 22.631], [2.17, 8.483, 13.467], [9.925, 0.584, 22.589], [1.07, 0.76, 18.335], [2.961, 7.183, 18.505], [2.919, 3.026, 22.637], [2.925, 9.709, 21.106], [8.177, 0.611, 20.632], [4.673, 5.862, 20.624], [8.045, 10.136, 17.007], [1.17, 1.873, 22.209], [2.926, 0.585, 22.574], [4.878, 9.972, 17.045], [8.098, 9.829, 13.152], [6.476, 9.929, 19.049], [6.263, 3.292, 17.034], [6.422, 4.458, 21.112], [8.168, 3.334, 20.817], [1.168, 7.124, 22.209], [0.911, 10.036, 16.794], [9.883, 1.969, 18.398], [8.169, 5.861, 20.628], [1.349, 5.953, 18.514], [5.673, 7.264, 12.668], [2.901, 10.395, 18.86], [1.167, 0.615, 20.628], [9.573, 5.313, 14.745], [6.428, 9.71, 21.106], [6.48, 8.594, 17.414], [0.343, 9.57, 13.293], [1.245, 4.724, 16.94], [2.335, 8.08, 11.546], [3.126, 3.813, 14.821], [0.595, 6.003, 15.768], [8.015, 4.33, 16.931], [9.189, 6.24, 11.089], [6.29, 9.151, 11.884], [1.002, 6.927, 14.117], [6.563, 8.745, 15.35], [5.358, 6.874, 14.78], [2.577, 9.942, 14.787], [3.05, 8.76, 16.644], [10.079, 3.703, 17.614], [8.829, 3.204, 14.551], [1.01, 0.901, 14.68]]}, "notes_on_the_results": {"known_limit": "Where our DFT code holds a lanthanide's 4f shell in the core, it uses pslibrary's PAW files with an added f projector. That projector was set by agreement with VASP, so a repeat in VASP isn't wholly independent. "}, "run_times": ["melt and quench of 2 cells with the learned potential PET-MAD, 64 runs (160 atoms): 2,082 to 7,195 s each on 4 vCPUs (AMD EPYC, Intel Xeon).", "r²SCAN relaxation in our DFT code, 128 runs (160 atoms): 103 to 866 s each on 16 vCPUs (AMD EPYC, Intel Xeon).", "HSE06 single point in our DFT code, 4 runs (160 atoms): 633 to 886 s each on 16 vCPUs (AMD EPYC, Intel Xeon)."]}